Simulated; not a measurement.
{"formula": "La2ScRh3Sb4", "space_group": "P-4m2", "property": "Bader charges", "method": {"name": "r²SCAN, with Bader's analysis of the density", "program": "our DFT code", "known_error": "In our tests on over 100 crystals, our DFT code's and VASP's mean charges of an element differed by 0.01 e in the median, and by about 0.3 e at most, in perchlorates, where our DFT code's match a calculation with all the electrons."}, "notes": ["Sites are numbered by element in the order of the structure's list, and are given only where an element's atoms differ by 0.05 e or more.", "A Bader charge is not an oxidation state: in a salt it's usually smaller, and in an alloy it also counts how the atoms share the space.", "Our own script averages the atoms' charges, and gives any maximum of the density on a bond between two like atoms of a non-metal or metalloid to those atoms.", "Electrons between the atoms, as in an electride, count as an atom's unless the density has a maximum there.", "The values leave out spin–orbit coupling."], "structure": {"cell": {"a": 4.542, "c": 11.168}, "sites": [["La", "2g", 0, 0.5, 0.266], ["Sc", "1a", 0, 0, 0], ["Rh", "1b", 0.5, 0.5, 0], ["Rh", "2g", 0, 0.5, 0.6151], ["Sb", "1c", 0.5, 0.5, 0.5], ["Sb", "1d", 0, 0, 0.5], ["Sb", "2g", 0, 0.5, 0.8516]], "relaxed_in": "r²SCAN", "starting_structure": "a calculated one from the Alexandria database"}, "values": {"mean_charges_e": {"La": 1.57, "Sc": 1.49, "Rh": -0.96, "Sb": -0.44}, "charges_of_unlike_sites_e": {"Sb1": 0.1, "Sb2": 0.1, "Sb3": -0.97}, "mean_basin_volumes_Å3": {"La": 23.3, "Sc": 12.3, "Rh": 22.6, "Sb": 25.9}}, "ground_state": {"method": "r²SCAN", "program": "our DFT code", "energy_above_hull_meV_per_atom": 106, "magnetic_order": "none"}, "run_times": {"this_property": ["Our DFT code, r²SCAN single point with Bader charges (10 atoms, 384 k-points): 66 s on 4 vCPUs (Intel Xeon)."]}}